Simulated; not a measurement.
{"material": "Ag(111) on Al-ended Nb₂AlC(0001) (211 MAX structure)", "family": "metal films on conducting carbides and nitrides", "design": {"metal": "Ag(111)", "substrate": "Nb2AlC(0001):Al"}, "interface": "Ag(111) on Al-ended Nb₂AlC(0001) (211 MAX structure)", "metal_structure": "fcc", "model": "A clean film on a clean face, at 0 K. It is strained to a common cell with at least six of its atoms to a layer, and never to a smaller one or a multiple of that, even where the two lattices match, so it usually meets the face at many different sites. The work of adhesion is the work to part them, or twice the metal's surface energy if that is less. The contact angle follows from it by the Young–Dupré equation.", "method": "r²SCAN+rVV10 with PAW at 450 eV, in the DFT code. The learned potential PET-MAD searched for the face's reconstruction and the film's placing, and DFT relaxed the lowest that it found, with the ceramic's lower half held and the film's outer layers rigid. There is no dipole correction. Each material's crystal and surface energy, and an insulator's band edges, were calculated once beforehand, and aren't among this design's timed runs.", "check_against_measurements": {"summary": "The work of adhesion was compared with published wetting, mostly read at second hand (Samsonov 1980, Xiao 1996, Nicholas 1998, Frage 2002, and others). Nearly all is of liquid drops, whose works were divided by 0.78, the median ratio of the liquids' measured tensions to the calculated surface energies. Only six pairs on these crystals were scored, too few for a verdict. Changes between Ag, Cu, Co and Ni on TiN were 0.89 J/m² off, against 1.68 for predicting none. The one change of substrate was 2.7 J/m² off, against a single doubtful angle for Co on ZrN, so the least change is supported only for a change of metal. On TiN and TiC, Ag, Cu, Co and Sn came out 0.5 to 1.2 J/m² too high. Pairs that reacted in the laboratory or were disputed were left out, though some are allowed here, such as Co on TiC. The angle was not scored, and the height is unchecked. Those six are all on the rock salt structure. Two that were found later, Cu on Mo₂C and Ag on Ti₂SnC, were missed by 0.1 and 0.2 J/m². The second was calculated to wet fully, so its value is just twice silver's surface energy. The other structures are unchecked, as are films of Sb, Bi and compounds.", "properties": {"work of adhesion": {"bar": "missed, with an error in a change of 1.30 J/m² where at most 0.45 was allowed, on 4 independent changes where 8 were needed", "least_change_taken_as_resolved": "1.5 J/m²"}}}, "warnings": ["This face's ending names its highest atoms, or an ionic crystal's highest cation, which needn't make up its whole outer plane."], "work_of_adhesion_J_per_m2": 2.48, "work_to_part_J_per_m2": 2.6, "work_to_part_before_sides_relax_J_per_m2": 2.67, "work_to_part_by_PET_MAD_J_per_m2": 2.03, "given_back_as_sides_relax_J_per_m2": {"film": 0.06, "ceramic": 0.01}, "contact_angle_degrees": 0, "metal_surface_energy_J_per_m2": 1.24, "ceramic_surface_energy_mean_of_both_faces_J_per_m2": 2.66, "first_layer_above_highest_ceramic_atom_angstrom": 2.28, "first_layer_to_nearest_ceramic_atom": {"Ag–Nb": {"least_angstrom": 4.36, "mean_angstrom": 4.64, "film_atoms": 12, "film_atoms_near_the_least": 8, "near_means_within_angstrom": 0.35}, "Ag–C": {"least_angstrom": 5.67, "mean_angstrom": 5.88, "film_atoms": 12, "film_atoms_near_the_least": 12, "near_means_within_angstrom": 0.35}, "Ag–Al": {"least_angstrom": 2.57, "mean_angstrom": 2.61, "film_atoms": 12, "film_atoms_near_the_least": 12, "near_means_within_angstrom": 0.35}}, "in_the_top_angstrom_of_a_cell_of_the_bare_face": "1 Al", "area_angstrom2": 83.2, "film_principal_strains": [0.0348, -0.0687], "angle_as_laid_between_film_shortest_in_plane_bond_and_face_shortest_repeat_degrees": 27.5, "k_mesh": [5, 2, 1], "crystals": ["Nb₂AlC is indexed in P63/mmc, with a = 3.099 Å, c = 13.924 Å, as DFT relaxed it. It started from the Materials Project's entry mp-996162, which PET-MAD relaxed first."], "structure_relaxed_by_PET_MAD": {"cell_angstrom": [[0.0, 5.368, 0.0], [-15.495, 0.0, 0.0], [0.0, 0.0, 32.17]], "elements": ["Nb", "Nb", "Nb", "Nb", "Nb", "Nb", "Nb", "Nb", "Nb", "Nb", "C", "C", "C", "C", "C", "C", "C", "C", "C", "C", "Nb", "Nb", "Nb", "Nb", "Nb", "Nb", "Nb", "Nb", "Nb", "Nb", "Al", "Al", "Al", "Al", "Al", "Al", "Al", "Al", "Al", "Al", "Nb", "Nb", "Nb", "Nb", "Nb", "Nb", "Nb", "Nb", "Nb", "Nb", "C", "C", "C", "C", "C", "C", "C", "C", "C", "C", "Nb", "Nb", "Nb", "Nb", "Nb", "Nb", "Nb", "Nb", "Nb", "Nb", "Al", "Al", "Al", "Al", "Al", "Al", "Al", "Al", "Al", "Al", "Ag", "Ag", "Ag", "Ag", "Ag", "Ag", "Ag", "Ag", "Ag", "Ag", "Ag", "Ag", "Ag", "Ag", "Ag", "Ag", "Ag", "Ag", "Ag", "Ag", "Ag", "Ag", "Ag", "Ag", "Ag", "Ag", "Ag", "Ag", "Ag", "Ag", "Ag", "Ag", "Ag", "Ag", "Ag", "Ag", "Ag", "Ag", "Ag", "Ag", "Ag", "Ag", "Ag", "Ag", "Ag", "Ag", "Ag", "Ag"], "positions_angstrom": [[-12.394, 1.791, 5.5], [-13.944, 4.475, 5.5], [-9.296, 1.791, 5.5], [-10.845, 4.475, 5.5], [-6.196, 1.791, 5.5], [-7.746, 4.475, 5.5], [-3.098, 1.791, 5.5], [-4.647, 4.475, 5.5], [-15.493, 1.791, 5.5], [-1.548, 4.475, 5.5], [-12.395, 0.002, 6.677], [-13.944, 2.686, 6.677], [-9.296, 0.002, 6.677], [-10.845, 2.686, 6.677], [-6.197, 0.002, 6.677], [-7.746, 2.686, 6.677], [-3.098, 0.002, 6.677], [-4.647, 2.686, 6.677], [-15.494, 0.002, 6.677], [-1.548, 2.686, 6.677], [-10.846, 0.896, 7.939], [-12.395, 3.58, 7.939], [-7.747, 0.896, 7.939], [-9.296, 3.58, 7.939], [-4.648, 0.896, 7.939], [-6.198, 3.58, 7.939], [-1.549, 0.896, 7.939], [-3.098, 3.58, 7.939], [-13.945, 0.896, 7.939], [-15.494, 3.58, 7.939], [-12.396, 1.789, 10.19], [-13.945, 4.473, 10.19], [-9.297, 1.789, 10.19], [-10.846, 4.473, 10.19], [-6.198, 1.789, 10.19], [-7.747, 4.473, 10.19], [-3.099, 1.789, 10.19], [-4.648, 4.473, 10.19], [0.0, 1.789, 10.19], [-1.55, 4.473, 10.19], [-10.847, 0.896, 12.44], [-12.394, 3.579, 12.439], [-7.747, 0.895, 12.441], [-9.298, 3.579, 12.44], [-4.649, 0.897, 12.441], [-6.197, 3.58, 12.441], [-1.548, 0.895, 12.439], [-3.101, 3.579, 12.44], [-13.947, 0.895, 12.438], [-0.0, 3.581, 12.439], [-12.392, 5.366, 13.687], [-13.949, 2.685, 13.686], [-9.301, 5.371, 13.689], [-10.846, 2.687, 13.695], [-6.194, 5.373, 13.693], [-7.746, 2.678, 13.688], [-3.102, 5.364, 13.688], [-4.651, 2.689, 13.696], [-15.495, 5.37, 13.695], [-1.545, 2.687, 13.687], [-12.402, 1.786, 14.92], [-13.935, 4.47, 14.922], [-9.294, 1.789, 14.928], [-10.842, 4.479, 14.938], [-6.193, 1.792, 14.936], [-7.747, 4.468, 14.912], [-3.09, 1.786, 14.916], [-4.649, 4.478, 14.94], [-15.492, 1.796, 14.933], [-1.553, 4.473, 14.926], [-10.889, 0.972, 17.14], [-12.341, 3.509, 17.142], [-7.735, 0.824, 17.124], [-9.278, 3.583, 17.139], [-4.593, 0.955, 17.149], [-6.232, 3.621, 17.145], [-1.522, 0.878, 17.136], [-3.13, 3.51, 17.136], [-13.976, 0.845, 17.143], [-15.482, 3.656, 17.125], [-5.306, 0.072, 19.499], [-5.292, 2.763, 19.445], [-7.897, 1.607, 19.582], [-10.439, 0.07, 19.539], [-7.856, 4.28, 19.306], [-10.488, 2.778, 19.365], [-12.984, 1.566, 19.451], [-15.617, 0.086, 19.318], [-13.105, 4.252, 19.504], [-15.63, 2.739, 19.548], [-2.777, 1.584, 19.339], [-2.66, 4.276, 19.569], [-3.709, 0.184, 21.917], [-3.697, 2.865, 21.886], [-6.268, 1.474, 21.933], [-8.846, 0.197, 21.92], [-6.307, 4.15, 21.867], [-8.896, 2.897, 21.884], [-11.437, 1.476, 21.897], [-14.051, 0.191, 21.872], [-11.464, 4.158, 21.905], [-14.018, 2.86, 21.929], [-16.648, 1.449, 21.863], [-16.581, 4.143, 21.93], [-2.092, 0.151, 24.318], [-2.092, 2.835, 24.318], [-4.674, 1.493, 24.318], [-7.256, 0.151, 24.318], [-4.674, 4.177, 24.318], [-7.256, 2.835, 24.318], [-9.839, 1.493, 24.318], [-12.421, 0.151, 24.318], [-9.839, 4.177, 24.318], [-12.421, 2.835, 24.318], [-15.004, 1.493, 24.318], [-15.004, 4.177, 24.318], [-5.535, 0.151, 26.67], [-5.535, 2.835, 26.67], [-8.117, 1.493, 26.67], [-10.7, 0.151, 26.67], [-8.117, 4.177, 26.67], [-10.7, 2.835, 26.67], [-13.282, 1.493, 26.67], [-15.865, 0.151, 26.67], [-13.282, 4.177, 26.67], [-15.865, 2.835, 26.67], [-2.952, 1.493, 26.67], [-2.952, 4.177, 26.67]]}, "structure_relaxed_by_DFT": {"cell_angstrom": [[0.0, 5.368, 0.0], [-15.495, 0.0, 0.0], [0.0, 0.0, 32.17]], "elements": ["Nb", "Nb", "Nb", "Nb", "Nb", "Nb", "Nb", "Nb", "Nb", "Nb", "C", "C", "C", "C", "C", "C", "C", "C", "C", "C", "Nb", "Nb", "Nb", "Nb", "Nb", "Nb", "Nb", "Nb", "Nb", "Nb", "Al", "Al", "Al", "Al", "Al", "Al", "Al", "Al", "Al", "Al", "Nb", "Nb", "Nb", "Nb", "Nb", "Nb", "Nb", "Nb", "Nb", "Nb", "C", "C", "C", "C", "C", "C", "C", "C", "C", "C", "Nb", "Nb", "Nb", "Nb", "Nb", "Nb", "Nb", "Nb", "Nb", "Nb", "Al", "Al", "Al", "Al", "Al", "Al", "Al", "Al", "Al", "Al", "Ag", "Ag", "Ag", "Ag", "Ag", "Ag", "Ag", "Ag", "Ag", "Ag", "Ag", "Ag", "Ag", "Ag", "Ag", "Ag", "Ag", "Ag", "Ag", "Ag", "Ag", "Ag", "Ag", "Ag", "Ag", "Ag", "Ag", "Ag", "Ag", "Ag", "Ag", "Ag", "Ag", "Ag", "Ag", "Ag", "Ag", "Ag", "Ag", "Ag", "Ag", "Ag", "Ag", "Ag", "Ag", "Ag", "Ag", "Ag"], "positions_angstrom": [[-12.394, 1.791, 5.5], [-13.944, 4.475, 5.5], [-9.296, 1.791, 5.5], [-10.845, 4.475, 5.5], [-6.196, 1.791, 5.5], [-7.746, 4.475, 5.5], [-3.098, 1.791, 5.5], [-4.647, 4.475, 5.5], [-15.493, 1.791, 5.5], [-1.548, 4.475, 5.5], [-12.395, 0.002, 6.677], [-13.944, 2.686, 6.677], [-9.296, 0.002, 6.677], [-10.845, 2.686, 6.677], [-6.197, 0.002, 6.677], [-7.746, 2.686, 6.677], [-3.098, 0.002, 6.677], [-4.647, 2.686, 6.677], [-15.494, 0.002, 6.677], [-1.548, 2.686, 6.677], [-10.846, 0.896, 7.939], [-12.395, 3.58, 7.939], [-7.747, 0.896, 7.939], [-9.296, 3.58, 7.939], [-4.648, 0.896, 7.939], [-6.198, 3.58, 7.939], [-1.549, 0.896, 7.939], [-3.098, 3.58, 7.939], [-13.945, 0.896, 7.939], [-15.494, 3.58, 7.939], [-12.396, 1.789, 10.19], [-13.945, 4.473, 10.19], [-9.297, 1.789, 10.19], [-10.846, 4.473, 10.19], [-6.198, 1.789, 10.19], [-7.747, 4.473, 10.19], [-3.099, 1.789, 10.19], [-4.648, 4.473, 10.19], [0.0, 1.789, 10.19], [-1.55, 4.473, 10.19], [-10.843, 0.895, 12.425], [-12.392, 3.578, 12.421], [-7.746, 0.896, 12.429], [-9.296, 3.578, 12.426], [-4.65, 0.895, 12.428], [-6.196, 3.578, 12.429], [-1.548, 0.893, 12.423], [-3.101, 3.579, 12.426], [-13.947, 0.893, 12.42], [-0.001, 3.577, 12.422], [-12.391, 5.366, 13.667], [-13.949, 2.682, 13.666], [-9.297, 5.37, 13.677], [-10.846, 2.684, 13.682], [-6.198, 5.369, 13.682], [-7.746, 2.68, 13.68], [-3.1, 5.365, 13.674], [-4.647, 2.685, 13.684], [-15.494, 5.365, 13.68], [-1.546, 2.683, 13.67], [-12.41, 1.783, 14.912], [-13.931, 4.466, 14.913], [-9.296, 1.788, 14.932], [-10.844, 4.479, 14.93], [-6.195, 1.791, 14.936], [-7.751, 4.468, 14.916], [-3.087, 1.784, 14.915], [-4.65, 4.478, 14.934], [-15.494, 1.793, 14.928], [-1.556, 4.467, 14.923], [-10.92, 0.96, 17.144], [-12.342, 3.506, 17.148], [-7.739, 0.827, 17.14], [-9.297, 3.59, 17.156], [-4.575, 0.952, 17.157], [-6.233, 3.619, 17.157], [-1.516, 0.856, 17.151], [-3.144, 3.512, 17.146], [-13.992, 0.831, 17.148], [-15.462, 3.652, 17.124], [-5.286, 0.06, 19.483], [-5.274, 2.756, 19.435], [-7.864, 1.625, 19.58], [-10.419, 0.036, 19.499], [-7.83, 4.303, 19.275], [-10.427, 2.751, 19.404], [-12.912, 1.617, 19.37], [-15.605, 0.092, 19.352], [-13.112, 4.302, 19.475], [-15.61, 2.731, 19.517], [-2.779, 1.625, 19.306], [-2.624, 4.314, 19.541], [-3.711, 0.162, 21.874], [-3.704, 2.846, 21.839], [-6.27, 1.48, 21.901], [-8.86, 0.18, 21.866], [-6.318, 4.158, 21.822], [-8.896, 2.877, 21.865], [-11.453, 1.495, 21.846], [-14.052, 0.193, 21.834], [-11.467, 4.179, 21.864], [-14.022, 2.86, 21.862], [-16.656, 1.47, 21.819], [-16.589, 4.16, 21.892], [-2.103, 0.153, 24.234], [-2.103, 2.837, 24.234], [-4.686, 1.495, 24.234], [-7.268, 0.153, 24.234], [-4.686, 4.179, 24.234], [-7.268, 2.837, 24.234], [-9.85, 1.495, 24.234], [-12.433, 0.153, 24.234], [-9.85, 4.179, 24.234], [-12.433, 2.837, 24.234], [-15.015, 1.495, 24.234], [-15.015, 4.179, 24.234], [-5.546, 0.153, 26.587], [-5.546, 2.837, 26.587], [-8.129, 1.495, 26.587], [-10.711, 0.153, 26.587], [-8.129, 4.179, 26.587], [-10.711, 2.837, 26.587], [-13.294, 1.495, 26.587], [-15.876, 0.153, 26.587], [-13.294, 4.179, 26.587], [-15.876, 2.837, 26.587], [-2.964, 1.495, 26.587], [-2.964, 4.179, 26.587]]}, "work_of_adhesion_is_capped": "The calculated work to part is larger than the metal's own work of cohesion, so the work of adhesion is the latter. The work to part is the interface's, and a margin of under about 0.1 J/m² doesn't settle which would break first.", "run_times": ["search of a film's placings with PET-MAD (128 atoms): 51 s on 16 vCPUs (AMD EPYC).", "r²SCAN+rVV10 relaxation of a slab, 5 runs (48 to 128 atoms): 60 to 472 s each on 16 vCPUs (AMD EPYC, Intel Xeon)."]}